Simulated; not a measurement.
{"series": "the step X• + H₂O → X–OH + H (X is the site's own atom), at the dangling bonds in a stack of HfO₂/SiO₂ on Si₀.₇₅Ge₀.₂₅(001)", "what_changes": "the site", "about": "These values are gathered from the members' own records, and the series may have further members that aren't given here. A pair of members is compared in the methods that have both. The methods disagree on it if two put it in opposite orders, each by more than any stated margin, and it's otherwise too close to tell if one is within that margin. Signs are counted likewise. A percentage is null where the mean size is within the margin. Agreement between methods doesn't show that they're right.", "quantities": [{"quantity": "the barrier from the start, in eV", "methods_and_checks": ["Plane-wave PAW DFT, with waves that fade out about a cutoff of 510 eV and end at 561, the one k-point (¼, ¼, ¼) and 0.01 eV of Gaussian smearing. A learned potential proposed each route, and r²SCAN and HSE06 each relaxed its ends and its elastic band, unless a member's note says otherwise. The other hybrids are single points on HSE06's path, and the other functionals on r²SCAN's. Each member has its own lowest route, so the partner atoms can differ, as well as what the series changes. A route has a start and an end. Each is this route's own local minimum, with the reactants or the products side by side, and their lowest form can lie well under it. A site alone was relaxed once from the clean stack's structure, with no search for lower forms. Against 10 measured activation energies of H₂'s reaction with dangling bonds and of the H's loss, with zero-point terms, HSE06 was 0.35 eV off on average (16% of their size). That missed our marks, but beat predicting no change between like cases. The others' mean misses were: HISS 0.36 eV (17%), r²SCAN 0.39 eV (18%). At the Si and Ge of a channel, its barriers counted from H₂ in the gas were on average 0.33 eV too low (21%), and its energies to free an H atom 0.48 eV too high (18%). Some of the measured barriers count from H₂ dissolved in the oxide, which could move that first error by 0.1 eV (6%) either way. Those are all in Si, SiGe, SiC or SiO₂, and no other material's, passivant's or step's energy was checked."], "members": [{"member": "a dangling bond on Si, backed by one Ge, one O and one Si, at H102, 0.6 Å into the Si₀.₇₅Ge₀.₂₅ from interface 1, the upper (001) face of Si₀.₇₅Ge₀.₂₅ under SiO₂", "note": "In HSE06 and r²SCAN the H that is given off ends bonded to Si83, and not as a free atom. In HSE06 and r²SCAN the program warned that an end may lie above its minimum, which would make the barrier from it too low. In HSE06 the path dips at least 0.12 eV under its start on that side of the top, so the barrier from that dip is higher. In HSE06 the path dips at least 0.16 eV under its end on that side of the top, so the barrier from that dip is higher. In r²SCAN the path dips at least 0.06 eV under its start on that side of the top, so the barrier from that dip is higher. In r²SCAN another route's end, with the products placed otherwise, lies 0.27 eV under this one's, so the barrier from there is that much higher.", "HSE06": 0.44, "HISS": 0.58, "LC-ωPBE": 0.66, "r²SCAN": 0.37, "r²SCAN+rVV10": 0.36, "RPBE": 0.37}, {"member": "a dangling bond on Si, backed by two Ge and one O, at H114, 0.4 Å into the Si₀.₇₅Ge₀.₂₅ from interface 4, the lower (001) face of Si₀.₇₅Ge₀.₂₅ under SiO₂", "note": "In HSE06 the molecule starts bonded to Hf266, 1.16 eV under the separated parts, so the barrier from the start includes freeing it from there. In HSE06 and r²SCAN the H that is given off ends bonded to Hf266, and not as a free atom. In HSE06 the path passes a well of at least 0.78 eV, so it is more than one step, and only one of its tops was climbed.", "HSE06": 1.82, "HISS": 1.96, "LC-ωPBE": 1.92, "r²SCAN": 1.77, "r²SCAN+rVV10": 1.78, "RPBE": 1.69}, {"member": "a dangling bond on Si, backed by two Ge and one Si, at H116, 0.6 Å into the Si₀.₇₅Ge₀.₂₅ from interface 4, the lower (001) face of Si₀.₇₅Ge₀.₂₅ under SiO₂", "note": "In HSE06 and r²SCAN the H that is given off ends bonded to Si3, and not as a free atom. In HSE06 and r²SCAN an atom over 5 Å away moves by over 0.4 Å between the ends, so the energies may include a change in the stack itself.", "HSE06": 1.25, "HISS": 1.34, "LC-ωPBE": 1.3, "r²SCAN": 1.13, "r²SCAN+rVV10": 1.12, "RPBE": 1.18}, {"member": "a dangling bond on Si, backed by two Si and one Ge, at H104, 0.4 Å into the Si₀.₇₅Ge₀.₂₅ from interface 1, the upper (001) face of Si₀.₇₅Ge₀.₂₅ under SiO₂", "note": "The two functionals' paths differ, so only the values on HSE06's are given here. In HSE06 and r²SCAN the H that is given off ends bonded to Hf140, and not as a free atom. In r²SCAN the program warned that an end may lie above its minimum, which would make the barrier from it too low. The two paths differ in whether Hf140–O286 and Hf239–O286 change, so some of the functionals' spread may come from that. HSE06's start relaxed to another structure than r²SCAN's, with an atom over 0.7 Å away, so their reaction energies and the barriers from there can't be compared.", "HSE06": 1.07, "HISS": 1.14, "LC-ωPBE": 1.14}], "agreement": {"margin": 0.05, "all methods": {"on_each_member's_sign": {"agree": 4, "disagree": 0}, "on_each_pair's_order": {"agree": 6, "disagree": 0}}, "HISS against HSE06": {"on_each_member's_sign": {"agree": 4, "disagree": 0}, "on_each_pair's_order": {"agree": 6, "disagree": 0}, "mean_difference": 0.11, "mean_absolute_difference_as_percent_of_the_mean_size": 9.6, "mean_absolute_difference_in_changes_between_members_as_percent_of_their_mean_size": 6.0}, "LC-ωPBE against HSE06": {"on_each_member's_sign": {"agree": 4, "disagree": 0}, "on_each_pair's_order": {"agree": 6, "disagree": 0}, "mean_difference": 0.11, "mean_absolute_difference_as_percent_of_the_mean_size": 9.6, "mean_absolute_difference_in_changes_between_members_as_percent_of_their_mean_size": 12.5}, "r²SCAN against HSE06": {"on_each_member's_sign": {"agree": 3, "disagree": 0}, "on_each_pair's_order": {"agree": 3, "disagree": 0}, "mean_difference": -0.08, "mean_absolute_difference_as_percent_of_the_mean_size": 6.8, "mean_absolute_difference_in_changes_between_members_as_percent_of_their_mean_size": 5.1}, "r²SCAN+rVV10 against HSE06": {"on_each_member's_sign": {"agree": 3, "disagree": 0}, "on_each_pair's_order": {"agree": 3, "disagree": 0}, "mean_difference": -0.0833, "mean_absolute_difference_as_percent_of_the_mean_size": 7.1, "mean_absolute_difference_in_changes_between_members_as_percent_of_their_mean_size": 6.5}, "RPBE against HSE06": {"on_each_member's_sign": {"agree": 3, "disagree": 0}, "on_each_pair's_order": {"agree": 3, "disagree": 0}, "mean_difference": -0.09, "mean_absolute_difference_as_percent_of_the_mean_size": 7.7, "mean_absolute_difference_in_changes_between_members_as_percent_of_their_mean_size": 4.3}}}, {"quantity": "the reverse barrier, in eV", "methods_and_checks": ["Plane-wave PAW DFT, with waves that fade out about a cutoff of 510 eV and end at 561, the one k-point (¼, ¼, ¼) and 0.01 eV of Gaussian smearing. A learned potential proposed each route, and r²SCAN and HSE06 each relaxed its ends and its elastic band, unless a member's note says otherwise. The other hybrids are single points on HSE06's path, and the other functionals on r²SCAN's. Each member has its own lowest route, so the partner atoms can differ, as well as what the series changes. A route has a start and an end. Each is this route's own local minimum, with the reactants or the products side by side, and their lowest form can lie well under it. A site alone was relaxed once from the clean stack's structure, with no search for lower forms. Against 10 measured activation energies of H₂'s reaction with dangling bonds and of the H's loss, with zero-point terms, HSE06 was 0.35 eV off on average (16% of their size). That missed our marks, but beat predicting no change between like cases. The others' mean misses were: HISS 0.36 eV (17%), r²SCAN 0.39 eV (18%). At the Si and Ge of a channel, its barriers counted from H₂ in the gas were on average 0.33 eV too low (21%), and its energies to free an H atom 0.48 eV too high (18%). Some of the measured barriers count from H₂ dissolved in the oxide, which could move that first error by 0.1 eV (6%) either way. Those are all in Si, SiGe, SiC or SiO₂, and no other material's, passivant's or step's energy was checked."], "members": [{"member": "a dangling bond on Si, backed by one Ge, one O and one Si, at H102, 0.6 Å into the Si₀.₇₅Ge₀.₂₅ from interface 1, the upper (001) face of Si₀.₇₅Ge₀.₂₅ under SiO₂", "note": "In HSE06 and r²SCAN the H that is given off ends bonded to Si83, and not as a free atom. In HSE06 and r²SCAN the program warned that an end may lie above its minimum, which would make the barrier from it too low. In HSE06 the path dips at least 0.12 eV under its start on that side of the top, so the barrier from that dip is higher. In HSE06 the path dips at least 0.16 eV under its end on that side of the top, so the barrier from that dip is higher. In r²SCAN the path dips at least 0.06 eV under its start on that side of the top, so the barrier from that dip is higher. In r²SCAN another route's end, with the products placed otherwise, lies 0.27 eV under this one's, so the barrier from there is that much higher.", "HSE06": 0.6, "HISS": 0.71, "LC-ωPBE": 0.79, "r²SCAN": 0.62, "r²SCAN+rVV10": 0.6, "RPBE": 0.54}, {"member": "a dangling bond on Si, backed by two Ge and one Si, at H116, 0.6 Å into the Si₀.₇₅Ge₀.₂₅ from interface 4, the lower (001) face of Si₀.₇₅Ge₀.₂₅ under SiO₂", "note": "In HSE06 and r²SCAN the H that is given off ends bonded to Si3, and not as a free atom. In HSE06 and r²SCAN an atom over 5 Å away moves by over 0.4 Å between the ends, so the energies may include a change in the stack itself.", "HSE06": 1.29, "HISS": 1.49, "LC-ωPBE": 1.48, "r²SCAN": 1.24, "r²SCAN+rVV10": 1.21, "RPBE": 1.05}], "agreement": {"margin": 0.05, "all methods": {"on_each_member's_sign": {"agree": 2, "disagree": 0}, "on_each_pair's_order": {"agree": 1, "disagree": 0}}, "HISS against HSE06": {"on_each_member's_sign": {"agree": 2, "disagree": 0}, "on_each_pair's_order": {"agree": 1, "disagree": 0}, "mean_difference": 0.155, "mean_absolute_difference_as_percent_of_the_mean_size": 16.4, "mean_absolute_difference_in_changes_between_members_as_percent_of_their_mean_size": 13.0}, "LC-ωPBE against HSE06": {"on_each_member's_sign": {"agree": 2, "disagree": 0}, "on_each_pair's_order": {"agree": 1, "disagree": 0}, "mean_difference": 0.19, "mean_absolute_difference_as_percent_of_the_mean_size": 20.1, "mean_absolute_difference_in_changes_between_members_as_percent_of_their_mean_size": 0.0}, "r²SCAN against HSE06": {"on_each_member's_sign": {"agree": 2, "disagree": 0}, "on_each_pair's_order": {"agree": 1, "disagree": 0}, "mean_difference": -0.015, "mean_absolute_difference_as_percent_of_the_mean_size": 3.7, "mean_absolute_difference_in_changes_between_members_as_percent_of_their_mean_size": 10.1}, "r²SCAN+rVV10 against HSE06": {"on_each_member's_sign": {"agree": 2, "disagree": 0}, "on_each_pair's_order": {"agree": 1, "disagree": 0}, "mean_difference": -0.04, "mean_absolute_difference_as_percent_of_the_mean_size": 4.2, "mean_absolute_difference_in_changes_between_members_as_percent_of_their_mean_size": 11.6}, "RPBE against HSE06": {"on_each_member's_sign": {"agree": 2, "disagree": 0}, "on_each_pair's_order": {"agree": 1, "disagree": 0}, "mean_difference": -0.15, "mean_absolute_difference_as_percent_of_the_mean_size": 15.9, "mean_absolute_difference_in_changes_between_members_as_percent_of_their_mean_size": 26.1}}}, {"quantity": "the reaction energy, in eV", "methods_and_checks": ["Plane-wave PAW DFT, with waves that fade out about a cutoff of 510 eV and end at 561, the one k-point (¼, ¼, ¼) and 0.01 eV of Gaussian smearing. A learned potential proposed each route, and r²SCAN and HSE06 each relaxed its ends and its elastic band, unless a member's note says otherwise. The other hybrids are single points on HSE06's path, and the other functionals on r²SCAN's. Each member has its own lowest route, so the partner atoms can differ, as well as what the series changes. A route has a start and an end. Each is this route's own local minimum, with the reactants or the products side by side, and their lowest form can lie well under it. A site alone was relaxed once from the clean stack's structure, with no search for lower forms. Against 10 measured activation energies of H₂'s reaction with dangling bonds and of the H's loss, with zero-point terms, HSE06 was 0.35 eV off on average (16% of their size). That missed our marks, but beat predicting no change between like cases. The others' mean misses were: HISS 0.36 eV (17%), r²SCAN 0.39 eV (18%). At the Si and Ge of a channel, its barriers counted from H₂ in the gas were on average 0.33 eV too low (21%), and its energies to free an H atom 0.48 eV too high (18%). Some of the measured barriers count from H₂ dissolved in the oxide, which could move that first error by 0.1 eV (6%) either way. Those are all in Si, SiGe, SiC or SiO₂, and no other material's, passivant's or step's energy was checked."], "members": [{"member": "a dangling bond on Si, backed by one Ge, one O and one Si, at H102, 0.6 Å into the Si₀.₇₅Ge₀.₂₅ from interface 1, the upper (001) face of Si₀.₇₅Ge₀.₂₅ under SiO₂", "note": "In HSE06 and r²SCAN the H that is given off ends bonded to Si83, and not as a free atom. In HSE06 and r²SCAN the program warned that an end may lie above its minimum, which would make the barrier from it too low. In HSE06 the path dips at least 0.12 eV under its start on that side of the top, so the barrier from that dip is higher. In HSE06 the path dips at least 0.16 eV under its end on that side of the top, so the barrier from that dip is higher. In r²SCAN the path dips at least 0.06 eV under its start on that side of the top, so the barrier from that dip is higher. In r²SCAN another route's end, with the products placed otherwise, lies 0.27 eV under this one's, so the barrier from there is that much higher.", "HSE06": -0.16, "HISS": -0.13, "LC-ωPBE": -0.13, "r²SCAN": -0.26, "r²SCAN+rVV10": -0.25, "RPBE": -0.17}, {"member": "a dangling bond on Si, backed by two Ge and one Si, at H116, 0.6 Å into the Si₀.₇₅Ge₀.₂₅ from interface 4, the lower (001) face of Si₀.₇₅Ge₀.₂₅ under SiO₂", "note": "In HSE06 and r²SCAN the H that is given off ends bonded to Si3, and not as a free atom. In HSE06 and r²SCAN an atom over 5 Å away moves by over 0.4 Å between the ends, so the energies may include a change in the stack itself.", "HSE06": -0.04, "HISS": -0.15, "LC-ωPBE": -0.18, "r²SCAN": -0.11, "r²SCAN+rVV10": -0.09, "RPBE": 0.13}], "agreement": {"margin": 0.05, "all methods": {"on_each_member's_sign": {"agree": 1, "disagree": 1}, "on_each_pair's_order": {"agree": 0, "disagree": 0, "too_close_to_tell": 1}}, "HISS against HSE06": {"on_each_member's_sign": {"agree": 1, "disagree": 0, "too_close_to_tell": 1}, "on_each_pair's_order": {"agree": 0, "disagree": 0, "too_close_to_tell": 1}, "mean_difference": -0.04, "mean_absolute_difference_as_percent_of_the_mean_size": 70.0, "mean_absolute_difference_in_changes_between_members_as_percent_of_their_mean_size": 116.7}, "LC-ωPBE against HSE06": {"on_each_member's_sign": {"agree": 1, "disagree": 0, "too_close_to_tell": 1}, "on_each_pair's_order": {"agree": 0, "disagree": 0, "too_close_to_tell": 1}, "mean_difference": -0.055, "mean_absolute_difference_as_percent_of_the_mean_size": 85.0, "mean_absolute_difference_in_changes_between_members_as_percent_of_their_mean_size": 141.7}, "r²SCAN against HSE06": {"on_each_member's_sign": {"agree": 1, "disagree": 0, "too_close_to_tell": 1}, "on_each_pair's_order": {"agree": 1, "disagree": 0}, "mean_difference": -0.085, "mean_absolute_difference_as_percent_of_the_mean_size": 85.0, "mean_absolute_difference_in_changes_between_members_as_percent_of_their_mean_size": 25.0}, "r²SCAN+rVV10 against HSE06": {"on_each_member's_sign": {"agree": 1, "disagree": 0, "too_close_to_tell": 1}, "on_each_pair's_order": {"agree": 1, "disagree": 0}, "mean_difference": -0.07, "mean_absolute_difference_as_percent_of_the_mean_size": 70.0, "mean_absolute_difference_in_changes_between_members_as_percent_of_their_mean_size": 33.3}, "RPBE against HSE06": {"on_each_member's_sign": {"agree": 1, "disagree": 0, "too_close_to_tell": 1}, "on_each_pair's_order": {"agree": 1, "disagree": 0}, "mean_difference": 0.08, "mean_absolute_difference_as_percent_of_the_mean_size": 90.0, "mean_absolute_difference_in_changes_between_members_as_percent_of_their_mean_size": 150.0}}}, {"quantity": "the top's height over the separated reactants, with the site neutral, any molecule in the gas and any carrier at the band edge of Si₀.₇₅Ge₀.₂₅, in eV", "methods_and_checks": ["Plane-wave PAW DFT, with waves that fade out about a cutoff of 510 eV and end at 561, the one k-point (¼, ¼, ¼) and 0.01 eV of Gaussian smearing. A learned potential proposed each route, and r²SCAN and HSE06 each relaxed its ends and its elastic band, unless a member's note says otherwise. The other hybrids are single points on HSE06's path, and the other functionals on r²SCAN's. Each member has its own lowest route, so the partner atoms can differ, as well as what the series changes. A route has a start and an end. Each is this route's own local minimum, with the reactants or the products side by side, and their lowest form can lie well under it. A site alone was relaxed once from the clean stack's structure, with no search for lower forms. Against 10 measured activation energies of H₂'s reaction with dangling bonds and of the H's loss, with zero-point terms, HSE06 was 0.35 eV off on average (16% of their size). That missed our marks, but beat predicting no change between like cases. The others' mean misses were: HISS 0.36 eV (17%), r²SCAN 0.39 eV (18%). At the Si and Ge of a channel, its barriers counted from H₂ in the gas were on average 0.33 eV too low (21%), and its energies to free an H atom 0.48 eV too high (18%). Some of the measured barriers count from H₂ dissolved in the oxide, which could move that first error by 0.1 eV (6%) either way. Those are all in Si, SiGe, SiC or SiO₂, and no other material's, passivant's or step's energy was checked."], "members": [{"member": "a dangling bond on Si, backed by one Ge, one O and one Si, at H102, 0.6 Å into the Si₀.₇₅Ge₀.₂₅ from interface 1, the upper (001) face of Si₀.₇₅Ge₀.₂₅ under SiO₂", "note": "In HSE06 and r²SCAN the H that is given off ends bonded to Si83, and not as a free atom. In HSE06 and r²SCAN the program warned that an end may lie above its minimum, which would make the barrier from it too low. In HSE06 the path dips at least 0.12 eV under its start on that side of the top, so the barrier from that dip is higher. In HSE06 the path dips at least 0.16 eV under its end on that side of the top, so the barrier from that dip is higher. In r²SCAN the path dips at least 0.06 eV under its start on that side of the top, so the barrier from that dip is higher. In r²SCAN another route's end, with the products placed otherwise, lies 0.27 eV under this one's, so the barrier from there is that much higher.", "HSE06": 0.53, "HISS": 0.61, "LC-ωPBE": 0.73, "r²SCAN": 0.24, "r²SCAN+rVV10": 0.03, "RPBE": 0.89}, {"member": "a dangling bond on Si, backed by two Ge and one O, at H114, 0.4 Å into the Si₀.₇₅Ge₀.₂₅ from interface 4, the lower (001) face of Si₀.₇₅Ge₀.₂₅ under SiO₂", "note": "In HSE06 the molecule starts bonded to Hf266, 1.16 eV under the separated parts, so the barrier from the start includes freeing it from there. In HSE06 and r²SCAN the H that is given off ends bonded to Hf266, and not as a free atom. In HSE06 the path passes a well of at least 0.78 eV, so it is more than one step, and only one of its tops was climbed.", "HSE06": 0.66, "HISS": 0.66, "LC-ωPBE": 0.71, "r²SCAN": 0.4, "r²SCAN+rVV10": 0.19, "RPBE": 0.98}, {"member": "a dangling bond on Si, backed by two Ge and one Si, at H116, 0.6 Å into the Si₀.₇₅Ge₀.₂₅ from interface 4, the lower (001) face of Si₀.₇₅Ge₀.₂₅ under SiO₂", "note": "In HSE06 and r²SCAN the H that is given off ends bonded to Si3, and not as a free atom. In HSE06 and r²SCAN an atom over 5 Å away moves by over 0.4 Å between the ends, so the energies may include a change in the stack itself.", "HSE06": 1.43, "HISS": 1.48, "LC-ωPBE": 1.47, "r²SCAN": 1.09, "r²SCAN+rVV10": 0.86, "RPBE": 1.81}, {"member": "a dangling bond on Si, backed by two Si and one Ge, at H104, 0.4 Å into the Si₀.₇₅Ge₀.₂₅ from interface 1, the upper (001) face of Si₀.₇₅Ge₀.₂₅ under SiO₂", "note": "In HSE06 and r²SCAN the H that is given off ends bonded to Hf140, and not as a free atom. In r²SCAN the program warned that an end may lie above its minimum, which would make the barrier from it too low. The two paths differ in whether Hf140–O286 and Hf239–O286 change, so some of the functionals' spread may come from that. HSE06's start relaxed to another structure than r²SCAN's, with an atom over 0.7 Å away, so their reaction energies and the barriers from there can't be compared.", "HSE06": 0.98, "HISS": 1.04, "LC-ωPBE": 1.12, "r²SCAN": 0.71, "r²SCAN+rVV10": 0.5, "RPBE": 1.12}], "agreement": {"margin": 0.05, "all methods": {"on_each_member's_sign": {"agree": 3, "disagree": 0, "too_close_to_tell": 1}, "on_each_pair's_order": {"agree": 5, "disagree": 0, "too_close_to_tell": 1}}, "HISS against HSE06": {"on_each_member's_sign": {"agree": 4, "disagree": 0}, "on_each_pair's_order": {"agree": 5, "disagree": 0, "too_close_to_tell": 1}, "mean_difference": 0.0475, "mean_absolute_difference_as_percent_of_the_mean_size": 5.3, "mean_absolute_difference_in_changes_between_members_as_percent_of_their_mean_size": 8.3}, "LC-ωPBE against HSE06": {"on_each_member's_sign": {"agree": 4, "disagree": 0}, "on_each_pair's_order": {"agree": 5, "disagree": 0, "too_close_to_tell": 1}, "mean_difference": 0.108, "mean_absolute_difference_as_percent_of_the_mean_size": 11.9, "mean_absolute_difference_in_changes_between_members_as_percent_of_their_mean_size": 18.9}, "r²SCAN against HSE06": {"on_each_member's_sign": {"agree": 4, "disagree": 0}, "on_each_pair's_order": {"agree": 6, "disagree": 0}, "mean_difference": -0.29, "mean_absolute_difference_as_percent_of_the_mean_size": 32.2, "mean_absolute_difference_in_changes_between_members_as_percent_of_their_mean_size": 8.6}, "r²SCAN+rVV10 against HSE06": {"on_each_member's_sign": {"agree": 3, "disagree": 0, "too_close_to_tell": 1}, "on_each_pair's_order": {"agree": 6, "disagree": 0}, "mean_difference": -0.505, "mean_absolute_difference_as_percent_of_the_mean_size": 56.1, "mean_absolute_difference_in_changes_between_members_as_percent_of_their_mean_size": 10.6}, "RPBE against HSE06": {"on_each_member's_sign": {"agree": 4, "disagree": 0}, "on_each_pair's_order": {"agree": 6, "disagree": 0}, "mean_difference": 0.3, "mean_absolute_difference_as_percent_of_the_mean_size": 33.3, "mean_absolute_difference_in_changes_between_members_as_percent_of_their_mean_size": 25.2}}}]}